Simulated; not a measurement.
{"formula": "Mg2Sn2Bi", "space_group": "P2_1/m", "property": "electric field gradients and quadrupole couplings", "method": {"name": "r²SCAN+rVV10", "program": "dft", "known_error": "In our tests on 74 crystals, 83 quadrupole couplings of various elements lay typically 10% from the measured ones, and within 25% four times in five, though small ones can be far off."}, "notes": ["The gradients are for atoms at rest. Vzz is the tensor's principal value of largest size. A coupling is the size of eQVzz/h, for the isotope's tabulated quadrupole moment Q (Stone, IAEA, INDC(NDS)-0833, 2021, and for Bi arXiv:2503.19488). A site's number counts its element's sites in the structure's order. The gradients are calculated with harder PAW data than usual, which can change the gradients at elements other than Bi by about a tenth.", "Spin–orbit coupling is left out, which can move the gradients at and beside Sn and Bi. In our tests it moved some heavy elements' by next to nothing, and Bi's in Bi₂Se₃ by over half."], "caution": "Some of these results are doubtful; see the notes after them.", "values": {"sites": {"Mg1": {"Vzz_1e21_V_per_m2": 0.45, "asymmetry": 0.16, "isotope": "25Mg", "quadrupole_coupling_size_MHz": 2.19, "highest_NQR_line_MHz": 0.653}, "Mg2": {"Vzz_1e21_V_per_m2": -0.45, "asymmetry": 0.49, "isotope": "25Mg", "quadrupole_coupling_size_MHz": 2.16, "highest_NQR_line_MHz": 0.622}, "Sn1": {"Vzz_1e21_V_per_m2": 12.4, "asymmetry": 0.55}, "Sn2": {"Vzz_1e21_V_per_m2": 3.21, "asymmetry": 0.71}, "Bi": {"Vzz_1e21_V_per_m2": 18.6, "asymmetry": 0.63, "Vzz_axis": "at 78° to its shortest bond (to Mg)", "isotope": "209Bi", "quadrupole_coupling_size_MHz": 189, "highest_NQR_line_MHz": 30.5}}}, "structure": {"cell": {"a": 6.506, "b": 4.549, "c": 8.893, "beta": 95.3}, "sites": [["Mg", "2e", 0.0313, 0.25, 0.2554], ["Mg", "2e", 0.6591, 0.25, 0.5856], ["Sn", "2e", 0.1806, 0.25, 0.5934], ["Sn", "2e", 0.5321, 0.25, 0.2217], ["Bi", "2e", 0.7986, 0.25, 0.9342]], "relaxed_in": "r²SCAN+rVV10", "starting_structure": "a calculated one from the Alexandria database"}, "ground_state": {"method": "r²SCAN+rVV10", "program": "dft", "energy_above_hull_meV_per_atom": 143, "magnetic_order": "none"}, "notes_on_the_results": {"notes": ["By Löwdin's projections, Bi's p orbital along the axis of Vzz holds 1.13 electrons, and the two across it 1.25 each on average. These counts move charge from anions to cations, so they compare only between sites with like neighbours, and to about 0.03 electron. In our tests an imbalance of under 0.2 electron followed the gradient poorly.", "At Mg1, Mg2, Sn1 and Sn2, a coarser mesh of k-points may change the gradient by up to a quarter, or by 0.04 × 10²¹ V/m² where it is small."]}, "run_times": {"this_property": ["r²SCAN+rVV10 single point with electric field gradients, 2 runs (10 atoms, 800 eV cutoff): 70 s (672 k-points) and 2.0 min (1,440 k-points) on 16 vCPUs (AMD EPYC).", "r²SCAN+rVV10 single point (10 atoms, 360 k-points): 18 s on 16 vCPUs (AMD EPYC).", "Together these used 55 vCPU-minutes."]}}